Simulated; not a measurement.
{"formula": "CsTlGeTe5", "space_group": "I4/mcm", "property": "Bader charges", "method": {"name": "r²SCAN+rVV10, with Bader's analysis of the density", "program": "our DFT code", "known_error": "In our tests on over 100 crystals, our DFT code's and VASP's mean charges of an element differed by 0.01 e in the median, and by about 0.3 e at most, in perchlorates, where our DFT code's match a calculation with all the electrons."}, "notes": ["Sites are numbered by element in the order of the structure's list, and are given only where an element's atoms differ by 0.05 e or more.", "A Bader charge is not an oxidation state: in a salt it's usually smaller, and in an alloy it also counts how the atoms share the space.", "Our own script averages the atoms' charges, and gives any maximum of the density on a bond between two like atoms of a non-metal or metalloid to those atoms.", "The values leave out spin–orbit coupling.", "The remaining notes are on the crystal's structure and ground state.", "The ground state's two gaps alone don't show whether spin–orbit coupling has inverted the bands."], "caution": "The crystal's structure or ground state is in some doubt; see the notes after the results.", "values": {"mean_charges_e": {"Cs": 0.76, "Tl": 0.44, "Ge": 0.47, "Te": -0.33}, "charges_of_unlike_sites_e": {"Te1": -0.04, "Te2": -0.41}, "mean_basin_volumes_Å3": {"Cs": 35.5, "Tl": 28.9, "Ge": 19.1, "Te": 38.7}}, "structure": {"cell": {"a": 8.499, "c": 15.346}, "sites": [["Cs", "4c", 0, 0, 0], ["Tl", "4a", 0, 0, 0.25], ["Ge", "4b", 0, 0.5, 0.25], ["Te", "4d", 0, 0.5, 0], ["Te", "16l", 0.1725, 0.6725, 0.1467]], "relaxed_in": "r²SCAN+rVV10", "starting_structure": "a calculated one, made by putting other elements into a structure from the Materials Project or the Crystallography Open Database and relaxing it with the learned potential PET-OMat"}, "ground_state": {"method": "r²SCAN+rVV10", "program": "our DFT code", "energy_above_hull_meV_per_atom": 0, "magnetic_order": "none"}, "notes_on_the_results": {"notes": ["The remaining notes are on the crystal's structure and ground state.", "In r²SCAN+rVV10, a gap as narrow as this crystal's is often half the real one, or less."]}, "run_times": {"this_property": ["Our DFT code, r²SCAN+rVV10 single point with Bader charges (16 atoms, 75 k-points): 69 s on 4 vCPUs (Intel Xeon)."]}}